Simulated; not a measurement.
{"formula": "Y3Mg7Ru", "space_group": "P6_3/mmc", "property": "pair of antisites", "of": {"defect": "Mg and Y on each other's sites", "charge": 0}, "method": {"name": "r²SCAN supercell, relaxed in a fixed cell", "program": "dft", "known_error": "It wasn't checked against measurement; in our tests larger cells changed it by up to 0.52 eV, and may change it by more where the two atoms aren't neighbours or leave their sites."}, "notes": ["Two nearby atoms of unlike elements, from among Mg, Ru and Y, were exchanged in a supercell of 66 atoms that repeats every 10.2 Å, and all atoms were relaxed in the fixed cell.", "An element's sites are numbered in the order in which the structure lists them."], "values": {"energy_to_exchange_two_nearby_atoms_eV": 0.78}, "structure": {"cell": {"a": 10.2, "c": 6.056}, "sites": [["Y", "6h", 0.1294, 0.2588, 0.25], ["Mg", "2c", "1/3", "2/3", 0.25], ["Mg", "6g", 0.5, 0, 0], ["Mg", "6h", 0.7736, 0.5472, 0.25], ["Ru", "2a", 0, 0, 0]], "relaxed_in": "r²SCAN", "starting_structure": "a calculated one from the Materials Cloud three-dimensional crystals database, as copied in the data set Massive Atomic Diversity"}, "ground_state": {"method": "r²SCAN", "program": "dft", "energy_above_hull_meV_per_atom": 0, "magnetic_order": "none"}, "notes_on_the_results": {"notes": ["The cheapest pair that stays exchanged is Mg1–Y (3.60 Å), whose exchange takes 0.78 eV.", "The mean distance to the atoms that were nearest to each site goes from 3.47 to 3.48 Å with Y on Mg1's site (13 Mg and 2 Y, which end at 3.36 to 3.65 Å) and from 2.74 to 2.74 Å with Mg on Y's site (2 Ru).", "A learned potential (PET-OMat) gave DFT its first guesses, and found no other low minimum by pushing the atoms around this pair, leaving aside any in which it goes back. Also relaxed: Mg3–Y (3.48 Å), 0.69 eV higher; Mg2–Y (3.65 Å), 1.03 eV higher; Ru–Y (5.09 Å) from a pushed guess, 2.93 eV higher; Ru–Y (5.09 Å) from its first guess, 3.52 eV higher. Part of that comparison is only on the relaxation's coarser k-points. Ru–Y (2.74 Å) doesn't count, since on relaxing one of the two atoms goes back to its own site. Further pairs were relaxed only with that potential, which puts Mg2–Ru (5.10 Å), Mg3–Ru (4.28 Å) and Mg1–Ru (6.08 Å) higher, though it can misrank them."]}, "run_times": {"this_property": ["The learned potential PET-OMat, relaxations of a supercell with an antisite pair, 2 runs (66 atoms): 38 s (7 defect positions) and 59 s (1 defect position) on 16 vCPUs (Intel Xeon).", "r²SCAN relaxation in a fixed cell, 8 runs (66 atoms, 18 k-points): from 47 s (4 steps) to 4.8 min (22 steps) on 16 vCPUs (AMD EPYC), summing to 19 min.", "r²SCAN single point, 15 runs: from 27 s (22 atoms, 432 k-points) to 5.2 min (66 atoms, 144 k-points) on 16 vCPUs, summing to 45 min.", "r²SCAN single point (22 atoms, 54 k-points): 17 s on 4 vCPUs (AMD EPYC).", "Together these used 18 vCPU-hours.", "Its runs, timed or not, include those on the perfect crystal."]}}